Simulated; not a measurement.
{"formula": "Y3Ni3Cu", "space_group": "Cmcm", "property": "orbital make-up of the electronic states", "method": {"name": "r²SCAN, with Löwdin's projections of the states", "program": "our DFT code", "known_error": "In our tests on 61 crystals, our DFT code and VASP agreed within 0.05 eV on a centre and 1 point on a share nine times in ten, but another choice of orbitals often changes a share by 10 to 60% of itself, and typically moves a centre by 0.1 eV, or by 0.3 for an early metal's d and 0.7 for a metal's p."}, "notes": ["Our DFT code projects the states on free atoms' orbitals, made orthogonal by Löwdin's method, and our own script averages over energy, so counts and shares are approximate.", "A shell's centre is the mean energy of the middle 80% of its filled states, over all its element's atoms, and its marks are the means around their 10% and 90% points. Its count includes its share of the bonds, so a formally empty shell has one too.", "Energies are from the Fermi level, and states are counted down to −12 eV, or −17 for Y 4d. A shell may have gaps between its marks, so its centre is a mean and needn't be a level. Weight in a distant band can pull a mark far out, and the centre too.", "Densities of states are of both spins, and are converged to about 5%, except beside narrow peaks and in dips. Those at the Fermi level are averaged over about 0.1 eV, so beside a steep edge they take in its tail.", "The rest of the states lies in shells that aren't named, such as most elements' outer s, or in no orbital, as between the atoms. Most metals' empty p shells aren't projected on, so their neighbours' counts and shares take in part of that weight.", "The d shell of Y is wide enough to take in part of the neighbours' states, so its weight in the filled states and at the Fermi level can be too high."], "structure": {"cell": {"a": 4.076, "b": 9.767, "c": 12.967}, "sites": [["Y", "4c", 0, 0.0116, 0.25], ["Y", "8f", 0, 0.294, 0.1027], ["Ni", "4c", 0, 0.7143, 0.25], ["Ni", "8f", 0, 0.4197, 0.5891], ["Cu", "4a", 0, 0, 0]], "relaxed_in": "r²SCAN", "starting_structure": "a calculated one from the Alexandria database"}, "values": {"filled_shells": {"Y 4d": {"electrons_per_atom": 2.2, "centre_eV": -2.17, "lower_mark_eV": -4.1, "upper_mark_eV": -0.3}, "Ni 3d": {"electrons_per_atom": 8.9, "centre_eV": -1.93, "lower_mark_eV": -2.9, "upper_mark_eV": -1.0}, "Cu 3d": {"electrons_per_atom": 9.7, "centre_eV": -3.1, "lower_mark_eV": -3.7, "upper_mark_eV": -1.7}}, "states_at_the_fermi_level_per_eV_per_atom": 0.62, "mean_states_per_eV_per_atom_in_ranges_from_the_fermi_level": {"−1.5 to 0 eV": 1.03, "−0.3 to 0 eV": 0.6, "0 to 0.3 eV": 0.6, "0 to 1.5 eV": 0.86}, "shares_at_the_fermi_level_percent": {"Y 4d": 53, "Ni 3d": 23, "Cu 3d": 2, "the rest": 22}, "states_at_the_fermi_level_per_eV_per_atom_of_its_element": {"Y 4d": 0.76, "Ni 3d": 0.32, "Cu 3d": 0.1}}, "ground_state": {"method": "r²SCAN", "program": "our DFT code", "energy_above_hull_meV_per_atom": 2, "magnetic_order": "none"}, "notes_on_the_results": {"notes": ["Within 1.5 eV of the Fermi level the density of states, per eV and atom and averaged over about 0.1 eV, is highest (2.64) at the lower end of that range. Within 1.5 eV of the Fermi level it is lowest (0.55) at −0.30 eV."]}, "run_times": {"this_property": ["Our DFT code, r²SCAN single point with density of states (14 atoms, 300 k-points, 1,620-point k-mesh for the density of states): 56 s on 16 vCPUs (AMD EPYC)."]}}